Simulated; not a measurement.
{"formula": "CaYCu2Ga4", "space_group": "Amm2", "property": "relaxed structure and formation energy", "method": {"name": "r²SCAN", "program": "dft", "known_error": "On alloys and other crystals with few anions or none in our tests, it missed measured formation enthalpies by 0.05 eV per atom and volumes by 1.5% on average. Its competing phases and elements may have used any of our builds. Put on one zero, their energies agreed within 0.13 meV per atom in nine of ten, but about one magnetic run in fifty ended in another state."}, "notes": ["A learned potential took the relaxation's first steps, and DFT finished it. No distortion of lower symmetry was looked for, except any that an order of spins or orbitals brings, so the crystal may be unstable against one.", "The hull is built from a list of measured and predicted phases of these elements, in the same method. Most of those were relaxed by a learned potential and then loosely by DFT, which in a few left the potential's cell as it was.", "In our tests the cohesive energies of 22 transition metals missed by 0.4 eV per atom on average, and a compound carries its elements' errors in proportion.", "The states at the Fermi level are averaged over about 0.1 eV.", "A label such as Cu1 counts that element's sites, in the structure's order.", "The formation energy is relative to fcc Ca, hcp Y (ferromagnetic in r²SCAN, unlike the real metal; the moments lower that metal by about 40 meV per Y atom), fcc Cu and α-Ga.", "Our list of phases has no other structure of this formula, so none was compared."], "values": {"formation_energy_eV_per_atom": -0.489, "energy_above_hull_meV_per_atom": 41, "cohesive_energy_eV_per_atom": 3.66, "band_gap_eV": 0.0, "states_at_fermi_level_per_eV_per_atom": 0.25, "unenhanced_sommerfeld_coefficient_mJ_per_K2_per_mol_of_atoms": 0.59, "density_g_per_cm3": 6.26, "volume_Å3_per_atom": 17.74, "magnetic_order": "none", "dimensions_of_bonding": 3, "is_polar": true, "nearest_neighbours_Å": {"Ga–Ga": 2.54, "Cu–Ga": 2.57, "Ca–Cu": 2.91, "Y–Cu": 2.93}, "neighbours": {"Ca": "3 Cu (1 at 2.91 and 2 at 3.03 Å), 10 Ga (4 at 2.98, 2 at 3.16 and 4 at 3.30 Å) and 2 Y at 3.68 Å [2 more Cu at 3.52 Å]", "Y": "3 Cu (1 at 2.93 and 2 at 3.01 Å), 10 Ga (4 at 2.97, 2 at 3.14 and 4 at 3.31 Å) and 2 Ca at 3.68 Å [2 more Cu at 3.51 Å]", "Cu1": "6 Ga (2 at 2.58 and 4 at 2.60 Å) and 3 Ca (1 at 2.91 and 2 at 3.03 Å)", "Cu2": "6 Ga (2 at 2.57 and 4 at 2.60 Å) and 3 Y (1 at 2.93 and 2 at 3.01 Å)", "Ga1": "2 Ga at 2.57 and 2.78 Å, 3 Cu (1 at 2.57 and 2 at 2.60 Å), 2 Y at 2.97 Å and 3 Ca (1 at 3.16 and 2 at 3.30 Å) [2 more Ga at 3.27 Å]", "Ga2": "2 Ga at 2.54 and 2.78 Å, 3 Cu (1 at 2.58 and 2 at 2.60 Å), 2 Ca at 2.98 Å and 3 Y (1 at 3.14 and 2 at 3.31 Å) [2 more Ga at 3.27 Å]"}, "lowest_mixture_of_other_formulas": [{"formula": "CaGa2", "space_group": "P6_3/mmc", "share_of_atoms": 0.375, "formation_energy_eV_per_atom": -0.601, "structure_is_from": "the Materials Project"}, {"formula": "YCu3Ga2", "space_group": "Cmmm", "share_of_atoms": 0.375, "formation_energy_eV_per_atom": -0.417, "structure_is_by_analogy": true}, {"formula": "YCuGa2", "space_group": "Cmcm", "share_of_atoms": 0.25, "formation_energy_eV_per_atom": -0.596, "structure_is_by_analogy": true}], "energy_above_that_mixture_meV_per_atom": 41}, "structure": {"cell": {"a": 6.564, "b": 4.277, "c": 10.109}, "sites": [["Ca", "2a", 0, 0, 0], ["Y", "2b", 0.5, 0, 0.165], ["Cu", "2a", 0, 0, 0.2882], ["Cu", "2b", 0.5, 0, 0.8751], ["Ga", "4c", 0.1958, 0, 0.7144], ["Ga", "4c", 0.3062, 0, 0.4486]], "relaxed_in": "r²SCAN", "before_relaxation": {"source": "a calculated one from the Open Quantum Materials Database", "space_group": "Amm2", "cell": {"a": 6.605, "b": 4.33, "c": 10.124}, "sites": [["Ca", "2a", 0, 0, 0], ["Y", "2b", 0.5, 0, 0.1721], ["Cu", "2a", 0, 0, 0.2888], ["Cu", "2b", 0.5, 0, 0.8819], ["Ga", "4c", 0.1972, 0, 0.7158], ["Ga", "4c", 0.3049, 0, 0.4552]]}}, "notes_on_the_results": {"notes": ["No lower state came from starting with parallel or opposed spins."]}, "run_times": {"relaxation_and_ground_state": ["The learned potential PET-MAD, first guess at the structure, which DFT may not use (8 atoms): 10 s on 4 vCPUs (AMD EPYC).", "r²SCAN single point, 9 runs (8 atoms): from 13 s (320 k-points, light settings) to 28 s (600 k-points) on 4 vCPUs (AMD EPYC), summing to 3.0 min.", "r²SCAN single point, 4 runs (16 atoms, spin-polarised, light settings): from 21 s (120 k-points) to 29 s (160 k-points) on 16 vCPUs (AMD EPYC), summing to 93 s.", "r²SCAN relaxation, 2 runs (8 atoms): 14 s (600 k-points, 3 steps) and 15 s (300 k-points, 5 steps) on 16 vCPUs (AMD EPYC).", "r²SCAN single point with band energies (8 atoms, 288 k-points, bands at 262 k-points): 22 s on 16 vCPUs (AMD EPYC).", "Together these used 51 vCPU-minutes."]}}